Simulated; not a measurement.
{"formula": "MnSc2TiO6", "space_group": "P2_1/c", "property": "effective masses", "method": {"name": "r²SCAN+U without spin–orbit coupling or phonons, as the bare bands' conductivity masses, averaged over each edge's carriers at 300 K", "program": "The DFT code and BoltzTraP2 26.3.1"}, "notes": ["A carrier's mass is the harmonic mean over directions.", "The distance to the next band is the least at one k-point, among the states within 0.1 eV of the edge.", "The moments are held in their order, which a real crystal may have lost at 300 K. Another order, even of nearly the same energy, can halve or double a heavy mass.", "Values are capped at 50 mₑ. A heavier mass is only rough, and the interpolation's noise can make it far too light.", "These masses can depend strongly on the U, and with the same U two codes differed by a quarter in one of our tests. Real carriers in such a crystal may hop as small polarons, which are left out.", "The remaining notes are on the crystal's structure and ground state.", "In our tests on oxides of divalent Mn or Ni, the gap in r²SCAN with a U was mostly too narrow, by up to 1.8 eV.", "r²SCAN+U can choose the wrong magnetic order, or give one to a crystal that really has none."], "caution": "Some of these results are doubtful; see the notes after them.", "structure": {"cell": {"a": 5.129, "b": 5.426, "c": 9.223, "beta": 122.31}, "sites": [["Mn", "2a", 0, 0, 0], ["Sc", "4e", 0.2103, 0.0557, 0.7287], ["Ti", "2d", 0.5, 0, 0.5], ["O", "4e", 0.1364, 0.1745, 0.4507], ["O", "4e", 0.2236, 0.7068, 0.3977], ["O", "4e", 0.4213, 0.0921, 0.2724]], "relaxed_in": "r²SCAN+U (U = 1.7 eV on Mn and 1.4 eV on Ti)", "starting_structure": "a calculated one from the Open Quantum Materials Database"}, "values": {"electron_mass_mₑ": 4.0, "electron_masses_by_direction_mₑ": {"at 17° from c": 3.3, "at 17° from the normal to the bc plane": 3.9, "along b": 5.2}, "electron_density_of_states_mass_mₑ": 3.5, "effective_density_of_conduction_states_at_300_K_per_cm3": 1.7e+20, "distance_to_the_next_conduction_band_of_its_spin_eV": 0.05, "hole_mass_mₑ": 24, "hole_masses_by_direction_mₑ": {"along b": 15, "at 12° from c": 22, "at 12° from the normal to the bc plane": "over 50"}, "hole_density_of_states_mass_mₑ": 17, "effective_density_of_valence_states_at_300_K_per_cm3": 1.8e+21, "distance_to_the_next_valence_band_of_its_spin_eV": 0.0}, "ground_state": {"method": "r²SCAN+U", "program": "dft", "energy_above_hull_meV_per_atom": 74, "magnetic_order": "antiferromagnetic"}, "notes_on_the_results": {"notes": ["Holes: 15.0 mₑ along b, 21.8 at 12° from c and 79 at 12° from the normal to the bc plane, with a harmonic mean of 23.9. Their density-of-states mass, with all bands and valleys, is 17.5 mₑ. At the edge's own wavevector, the next band of its spin lies 0.10 eV lower. Among the states within 0.1 eV of the edge, that vertical distance falls to zero.", "The magnetic cell is twice as large as the crystal's primitive cell. That folds the bands, so the next band can be the same one, brought from another wavevector."], "on_the_method": {"known_error": "We have no test on magnets or on bands as narrow as its electrons' and holes', whose masses depend strongly on the functional and the U, and whose real carriers often hop as small polarons."}}, "run_times": {"this_property": ["r²SCAN+U single point with band energies, 6 runs (40 atoms, 96 k-points, spin-polarised): from 32 s (bands at 1 k-point) to 7.8 min (bands at 320 k-points) on 16 vCPUs, summing to 17 min.", "BoltzTraP2, band interpolation and Boltzmann transport (40 atoms, 28 bands, 377 irreducible k-points): 8 s on 4 vCPUs (AMD EPYC).", "Together these used 4.4 vCPU-hours."]}}